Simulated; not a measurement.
{"formula": "AlN", "crystal": "AlN", "space_group": "P6_3mc", "property": "how much a point defect lowers the lattice thermal conductivity", "of": {"defect": "W on Al's site", "site": "2b (0.3333, 0.6667, 0.0017)", "charge": 2, "unpaired_electrons": 1, "guest's_distance_from_that_site_in_r²SCAN_Å": 0.14, "masses_amu": {"W": 183.8, "Al": 27.0}, "1e20_per_cm3_as_percent_of_the_atoms": 0.1}, "series": ["Defects on Al's site in AlN, at a charge of +2, as scatterers of heat", "W on Al's site in AlN, at each charge, as a scatterer of heat", "W on Al's site in different crystals, at a charge of +2, as a scatterer of heat"], "method": {"programs": "VASP 6.6.1 for the forces, phono3py 4.13 for three-phonon scattering and the Boltzmann equation, FourPhonon 1.3 for four-phonon scattering, and our own scripts for the sum over the three lowest branches, isotope scattering (by Tamura's formula), relaxations, force constants and T-matrix", "steps": ["The defect's spin and starting structure were taken from a separate search of ours in VASP, among several structures. By that search's energies in r²SCAN, set against HSE06's band edges, this is its stable charge for Fermi levels from 1.75 to 2.33 eV above the valence-band top, in a gap of 5.6 eV.", "It was relaxed in r²SCAN in supercells of 72 and 192 sites, and from r²SCAN's structure in HSE06 and in PBEsol in 72, each at that method's own lattice constants, in a uniform background charge, with its spin held. Since one k-point can distort a defect in the small supercell, r²SCAN relaxed it there with 3 symmetric ones, and the force that one alone then leaves was taken out of the other two methods' relaxations. Its distances and stretching constants are given for the large supercell in r²SCAN, and for the small one in the other two. ", "In each of those, force constants were calculated for the guest and its first neighbours, and for any far-moved or spin-bearing atoms and their neighbours, by moves of ±0.02 Å, with symmetry used for equivalent atoms. In r²SCAN's small supercell that was done for the nearest 18 atoms, out to about the second neighbours, and every method takes the outer ones' part from there. HSE06 and PBEsol take the change from the small supercell to the large one from r²SCAN. Further out, to about 9 Å, the change in the force constants comes from the defect's strain and the pure crystal's third-order constants.", "Each phonon's rate of scattering is the T-matrix's, which holds to all orders for one defect in an endless crystal (after Mingo and others, 2010). It's averaged over the defect's orientations, multiplied by the concentration, and added to the phonon's other rates. A rate that is given for a frequency is a weighted mean over the phonons within about 12% of it, each scaled to it as the fourth power (or within about 20% and as the square, for the pure crystal's). So near a sharp resonance it can be far from the rate at that very frequency. Mass and bonds interfere, so their separate parts don't add up to the whole. A resonance here is a frequency at which one scattering channel's phase shift rises through an odd multiple of π/2, where that channel scatters as strongly as it can. It may be sharp or very broad, and is counted only if the shift goes on by at least 0.1π before it falls back. The shifts are found with the crystal's spectrum smoothed over about 0.2% of its highest frequency, so a resonance that needs a sharper feature of that spectrum, such as a flat band's edge, isn't counted. In 200 tests on coarser grids of frequencies and wavevectors, 96% gave the same result within 3%. In the others the lowest resonance moved by up to 60%, or was found on only one grid.", "The pure crystal was relaxed in each method, at 0 K and with no thermal expansion. HSE06's was relaxed in r²SCAN with the hybrid's change in the forces and stress added, as found in a supercell of 72 atoms.", "Its harmonic force constants come from moving each atom by ±0.02 Å, in r²SCAN in a supercell of 192 atoms. HSE06's and PBEsol's are those, plus the method's own difference from r²SCAN in 72 atoms. Each supercell has one k-point, away from Γ, and a cutoff of 420 eV. The dipoles' long-range part has VASP's Born charges in PBEsol, and the electronic permittivity in r²SCAN from our DFT code. It's multiplied by 1.01 in HSE06 and 0.92 in PBEsol, as fitted to their distant force constants.", "Its third- and fourth-order constants were fitted to the forces in small, randomly shaken supercells, in r²SCAN and in PBEsol. HSE06 has no fit of its own. It takes r²SCAN's, with the third order multiplied by 0.99, the ratio of the two methods' cubic forces in one shaken supercell.", "The conductivity is the lattice's alone, with three-phonon, four-phonon and natural isotope scattering, and is a mean over directions unless one is named. Relaxation times were summed over a mesh of 10,625 wavevectors, except in the three lowest branches, which our own script summed over 6,000 distinct ones that crowd towards Γ. There the three- and four-phonon rates are interpolated, with the three-phonon ones near Γ calculated on meshes two and four times as fine. For longer waves than were calculated, both are taken to fall as the square of the frequency. What the full solution of the Boltzmann equation adds to the relaxation times' result was taken from a mesh of 2,025 wavevectors, and the tunnelling between branches was added."], "known_error": "This method missed our pass mark against measurements at 300 K. For 11 impurities that give few free carriers, r²SCAN's added thermal resistivity is typically off by a factor of 1.6, either way, where the mark was 1.5. The worst three are off by 2.5 to 3, and the conductivity itself typically by 22%. Of 21 pairs of their samples that differ clearly, 15 are in the right order. A twelfth impurity gave no result. It's much worse for dopants that give free carriers. For five in Si, 3C-SiC and GaN, the measured added resistivity is typically four times r²SCAN's, and can be far more, probably because the carriers' own scattering is left out. So these values aren't those of a crystal with that many free carriers. The change in the force constants is cut off beyond the nearest atoms, in every method alike. Against r²SCAN's own forces for a frozen sound wave, on ten dopants, that put the bonds' part of the scattering off by about 10% in the middle of the acoustic band, and by a typical factor of 1.5 (2.7 at worst) at the lowest frequencies tested, either way. Against published calculations of 12 defects, r²SCAN's added resistivity is within 40% for nine. For three shallow dopants it's about two to four times smaller than theirs, which we haven't explained."}, "results": {"r²SCAN": {"mean_conductivity_at_300_K_without_free_carriers_W_per_m_K": {"pure": 339, "1e17 per cm³": 334, "1e18 per cm³": 307, "1e19 per cm³": 221, "1e20 per cm³": 88.8, "1e21 per cm³": 21.3}, "defects_per_cm3_that_lower_it_by": {"a tenth": 1.1e+18, "half": 2.5e+19}, "with_1e20_defects_per_cm3": {"fall_at_300_K_percent": 74, "added_thermal_resistivity_at_300_K_m_K_per_kW": 8.3, "conductivity_at_300_K_with_part_of_the_scattering_W_per_m_K": {"the change of mass alone": 118, "the change of the bonds alone": 142}, "other_conductivities_W_per_m_K": {"across c, at 300 K": {"pure": 347, "with_defects": 87.5}, "along c, at 300 K": {"pure": 324, "with_defects": 91.5}, "at 200 K": {"pure": 724, "with_defects": 106}, "at 400 K": {"pure": 219, "with_defects": 76.4}, "at 600 K": {"pure": 129, "with_defects": 59.4}, "with boundaries that limit free paths to 20 nm, at 300 K": {"pure": 36.8, "with_defects": 26.3}, "with boundaries that limit free paths to 100 nm, at 300 K": {"pure": 103, "with_defects": 48.6}, "with boundaries that limit free paths to 1000 nm, at 300 K": {"pure": 227, "with_defects": 65.6}}, "below_which_half_of_the_heat_is_carried_by_relaxation_times_at_300_K": {"frequency_THz": {"pure": 5.4}, "free_path_nm": {"pure": 280}}, "mean_scattering_rates_of_phonons_at_300_K_per_ns": {"2 THz": {"by_the_defects": 28, "by_their_mass_alone": 7.1, "by_their_bonds_alone": 1.6, "in_the_pure_crystal": 3.2}, "3 THz": {"by_the_defects": 290, "by_their_mass_alone": 120, "by_their_bonds_alone": 14, "in_the_pure_crystal": 7.0}, "4 THz": {"by_the_defects": 250, "by_their_mass_alone": 550, "by_their_bonds_alone": 150, "in_the_pure_crystal": 13}, "6 THz": {"by_the_defects": 110, "by_their_mass_alone": 89, "by_their_bonds_alone": 110, "in_the_pure_crystal": 32}, "8 THz": {"by_the_defects": 110, "by_their_mass_alone": 56, "by_their_bonds_alone": 92, "in_the_pure_crystal": 63}, "12 THz": {"by_the_defects": 150, "by_their_mass_alone": 76, "by_their_bonds_alone": 96, "in_the_pure_crystal": 150}}}, "lowest_resonance": {"frequency_THz": 2.6}, "the_guest's_neighbours": [{"to": "2 N", "distance_Å": 1.91, "stretching_constant_eV_per_Å2": 16.8}, {"to": "1 N", "distance_Å": 1.95, "stretching_constant_eV_per_Å2": 18.1}, {"to": "1 N", "distance_Å": 1.97, "stretching_constant_eV_per_Å2": 14.9}], "Al's_neighbours_in_the_pure_crystal": [{"to": "3 N", "distance_Å": 1.89, "stretching_constant_eV_per_Å2": 9.0}, {"to": "1 N", "distance_Å": 1.9, "stretching_constant_eV_per_Å2": 8.2}], "principal_stiffnesses_against_moving_that_atom_alone_eV_per_Å2": {"W": [25.2, 33.7, 38.3], "Al in the pure crystal": [20.8, 23.0, 23.0]}}, "HSE06": {"mean_conductivity_at_300_K_without_free_carriers_W_per_m_K": {"pure": 334, "1e17 per cm³": 330, "1e18 per cm³": 304, "1e19 per cm³": 219, "1e20 per cm³": 88.3, "1e21 per cm³": 21.2}, "defects_per_cm3_that_lower_it_by": {"a tenth": 1.1e+18, "half": 2.5e+19}, "with_1e20_defects_per_cm3": {"fall_at_300_K_percent": 74, "added_thermal_resistivity_at_300_K_m_K_per_kW": 8.3, "conductivity_at_300_K_with_part_of_the_scattering_W_per_m_K": {"the change of mass alone": 117, "the change of the bonds alone": 144}, "other_conductivities_W_per_m_K": {"across c, at 300 K": {"pure": 342, "with_defects": 87.1}, "along c, at 300 K": {"pure": 320, "with_defects": 90.7}, "at 200 K": {"pure": 712, "with_defects": 105}, "at 400 K": {"pure": 216, "with_defects": 76.0}, "at 600 K": {"pure": 127, "with_defects": 59.0}, "with boundaries that limit free paths to 20 nm, at 300 K": {"pure": 36.8, "with_defects": 26.1}, "with boundaries that limit free paths to 100 nm, at 300 K": {"pure": 102, "with_defects": 48.1}, "with boundaries that limit free paths to 1000 nm, at 300 K": {"pure": 224, "with_defects": 65.0}}, "below_which_half_of_the_heat_is_carried_by_relaxation_times_at_300_K": {"frequency_THz": {"pure": 5.3}, "free_path_nm": {"pure": 280}}, "mean_scattering_rates_of_phonons_at_300_K_per_ns": {"2 THz": {"by_the_defects": 26, "by_their_mass_alone": 7.4, "by_their_bonds_alone": 1.5, "in_the_pure_crystal": 3.3}, "3 THz": {"by_the_defects": 380, "by_their_mass_alone": 130, "by_their_bonds_alone": 12, "in_the_pure_crystal": 7.1}, "4 THz": {"by_the_defects": 250, "by_their_mass_alone": 540, "by_their_bonds_alone": 100, "in_the_pure_crystal": 14}, "6 THz": {"by_the_defects": 110, "by_their_mass_alone": 87, "by_their_bonds_alone": 110, "in_the_pure_crystal": 32}, "8 THz": {"by_the_defects": 120, "by_their_mass_alone": 58, "by_their_bonds_alone": 93, "in_the_pure_crystal": 65}, "12 THz": {"by_the_defects": 160, "by_their_mass_alone": 76, "by_their_bonds_alone": 100, "in_the_pure_crystal": 150}}}, "lowest_resonance": {"frequency_THz": 2.6}, "the_guest's_neighbours": [{"to": "2 N", "distance_Å": 1.9, "stretching_constant_eV_per_Å2": 18.4}, {"to": "1 N", "distance_Å": 1.94, "stretching_constant_eV_per_Å2": 18.5}, {"to": "1 N", "distance_Å": 1.96, "stretching_constant_eV_per_Å2": 15.6}], "Al's_neighbours_in_the_pure_crystal": [{"to": "3 N", "distance_Å": 1.89, "stretching_constant_eV_per_Å2": 8.8}, {"to": "1 N", "distance_Å": 1.9, "stretching_constant_eV_per_Å2": 7.9}], "principal_stiffnesses_against_moving_that_atom_alone_eV_per_Å2": {"W": [26.5, 35.9, 39.5], "Al in the pure crystal": [20.6, 22.8, 22.8]}}, "PBEsol": {"mean_conductivity_at_300_K_without_free_carriers_W_per_m_K": {"pure": 308, "1e17 per cm³": 304, "1e18 per cm³": 281, "1e19 per cm³": 206, "1e20 per cm³": 84.0, "1e21 per cm³": 20.2}, "defects_per_cm3_that_lower_it_by": {"a tenth": 1.2e+18, "half": 2.7e+19}, "with_1e20_defects_per_cm3": {"fall_at_300_K_percent": 73, "added_thermal_resistivity_at_300_K_m_K_per_kW": 8.7, "conductivity_at_300_K_with_part_of_the_scattering_W_per_m_K": {"the change of mass alone": 110, "the change of the bonds alone": 142}, "other_conductivities_W_per_m_K": {"across c, at 300 K": {"pure": 314, "with_defects": 82.6}, "along c, at 300 K": {"pure": 297, "with_defects": 86.8}, "at 200 K": {"pure": 644, "with_defects": 99.4}, "at 400 K": {"pure": 201, "with_defects": 72.2}, "at 600 K": {"pure": 118, "with_defects": 55.9}, "with boundaries that limit free paths to 20 nm, at 300 K": {"pure": 35.5, "with_defects": 25.3}, "with boundaries that limit free paths to 100 nm, at 300 K": {"pure": 97.6, "with_defects": 46.6}, "with boundaries that limit free paths to 1000 nm, at 300 K": {"pure": 211, "with_defects": 63.2}}, "below_which_half_of_the_heat_is_carried_by_relaxation_times_at_300_K": {"frequency_THz": {"pure": 5.2}, "free_path_nm": {"pure": 260}}, "mean_scattering_rates_of_phonons_at_300_K_per_ns": {"2 THz": {"by_the_defects": 36, "by_their_mass_alone": 9.1, "by_their_bonds_alone": 1.4, "in_the_pure_crystal": 3.7}, "3 THz": {"by_the_defects": 370, "by_their_mass_alone": 190, "by_their_bonds_alone": 9.3, "in_the_pure_crystal": 7.8}, "4 THz": {"by_the_defects": 200, "by_their_mass_alone": 420, "by_their_bonds_alone": 59, "in_the_pure_crystal": 15}, "6 THz": {"by_the_defects": 100, "by_their_mass_alone": 72, "by_their_bonds_alone": 100, "in_the_pure_crystal": 36}, "8 THz": {"by_the_defects": 120, "by_their_mass_alone": 65, "by_their_bonds_alone": 93, "in_the_pure_crystal": 70}, "12 THz": {"by_the_defects": 160, "by_their_mass_alone": 72, "by_their_bonds_alone": 100, "in_the_pure_crystal": 180}}}, "lowest_resonance": {"frequency_THz": 2.5}, "the_guest's_neighbours": [{"to": "2 N", "distance_Å": 1.91, "stretching_constant_eV_per_Å2": 17.8}, {"to": "1 N", "distance_Å": 1.95, "stretching_constant_eV_per_Å2": 17.7}, {"to": "1 N", "distance_Å": 1.97, "stretching_constant_eV_per_Å2": 15.1}], "Al's_neighbours_in_the_pure_crystal": [{"to": "3 N", "distance_Å": 1.89, "stretching_constant_eV_per_Å2": 8.8}, {"to": "1 N", "distance_Å": 1.9, "stretching_constant_eV_per_Å2": 7.9}], "principal_stiffnesses_against_moving_that_atom_alone_eV_per_Å2": {"W": [24.9, 33.2, 36.6], "Al in the pure crystal": [19.6, 21.8, 21.8]}}}, "agreement": "At 300 K, 1e20 of these defects per cm³ lower the mean conductivity by 74% in r²SCAN, 74% in HSE06 and 73% in PBEsol. So the methods agree closely on the added resistivity, whose largest value is 1.04 times the smallest. Beside that of the Al that it replaces, the guest's mean stiffness is 45% higher in r²SCAN, 54% higher in HSE06 and 50% higher in PBEsol. In r²SCAN and HSE06 the changes of mass and of the bonds scatter about equally; in PBEsol the change of mass alone scatters more than that of the bonds. The lowest resonance is at 2.6 THz in r²SCAN, 2.6 THz in HSE06 and 2.5 THz in PBEsol.", "structure": {"host": {"cell_in_Å": {"r²SCAN": {"a": 3.105, "c": 4.976}, "HSE06": {"a": 3.104, "c": 4.975}, "PBEsol": {"a": 3.113, "c": 4.982}}, "sites_in_r²SCAN": [["Al", "2b", 0.3333, 0.6667, 0.0017], ["N", "2b", 0.3333, 0.6667, 0.3833]], "starting_structure": "a measured one from the Crystallography Open Database"}, "the_guest's_place_in_r²SCAN_as_fractions_of_the_cell": [0.325, 0.675, 0.976], "nearby_atoms_in_r²SCAN_in_Å_from_the_guest_with_x_along_a_and_y_in_the_plane_of_a_and_b": [["W", 0.0, 0.0, 0.0], ["N", 0.07, 1.85, -0.47], ["N", -1.57, -0.99, -0.47], ["N", 1.63, -0.94, -0.51], ["N", 0.02, -0.01, 1.97], ["N", 0.03, -0.02, -2.87], ["Al", 0.04, 1.82, -2.45], ["Al", -1.56, -0.94, -2.45], ["Al", 1.63, -0.94, -2.45], ["Al", -1.57, 2.73, 0.14], ["Al", -3.15, 0.0, 0.14], ["Al", 1.67, 2.73, 0.16], ["Al", -1.53, -2.81, 0.16], ["Al", 0.03, 1.83, 2.64], ["Al", 1.61, -2.77, 0.14], ["Al", 3.2, 0.0, 0.14], ["Al", -1.57, -0.94, 2.64], ["Al", 1.62, -0.93, 2.63]]}, "notes": {"on all the methods": ["These values are for this defect alone, spread at random, with no clusters or precipitates. The higher concentrations may be far more than the crystal can dissolve.", "A charged defect comes with free carriers or with other defects that balance its charge, and their own scattering is left out, as is any heat that carriers conduct. For a shallow dopant, the free carriers can scatter more than the dopant does.", "The charge's pull on the ions is included only within the supercell. In 16 tests in r²SCAN, carrying it on to 11 Å by Coulomb's law typically raised the added resistivity by about 10% (from −4 to +21%), so it's probably a little low here, unless other charges screen that pull. The rates at the lowest frequencies typically rose by half, and at most nearly threefold, while some others fell. In 56 more tests it moved the lowest resonance by over 10% in about a tenth, and at most by a factor of two.", "Scattering by the defect's spin, or by its hopping between equivalent distortions, is left out.", "Spin–orbit coupling is left out.", "In r²SCAN, the added resistivity at 1e20 per cm³ changes by 2.2% without the finest mesh of wavevectors, by relaxation times, and by 4.7% if the second neighbours' own force constants come from the strain alone.", "In the small supercell, one k-point leaves a force of up to 0.24 eV/Å in r²SCAN on the structure that was relaxed with several. So the defect feels its periodic images strongly there, and the other methods' differences from r²SCAN are less sure.", "The pure crystal's own force constants and scattering rates were calculated once beforehand, in 203 core-hours, which the runs below leave out.", "VASP prints its BRMIX warning once in a charged cell's first, rough run, since that starts from neutral atoms' density. That one is harmless."], "on r²SCAN": ["Left free, it lost some of the symmetry of r²SCAN's structure in the small supercell, but gained only 4 meV by that. The single k-point lacks that symmetry too and is the likely cause, so it was relaxed again with the symmetry held, and that is the structure used."], "on HSE06": ["Force constants that should be equal differ from their mean by up to 1.42 eV/Å², or 6.5% of a host atom's stiffness, so they are rough."], "on PBEsol": ["Force constants that should be equal differ from their mean by up to 2.00 eV/Å², or 9.7% of a host atom's stiffness, so they are rough.", "Its highest filled level lies only 0.16 eV below the lowest empty one of that spin. The force constants are sensitive to that gap, and phonons may also scatter by exciting the electrons, which is left out."]}, "run_times": ["r²SCAN relaxation in VASP, 6 runs (72 to 192 atoms): 537 to 1,777 s each on 32 vCPUs (AMD EPYC, Intel Xeon).", "r²SCAN relaxation in VASP (72 atoms): 194 s on 16 vCPUs (Intel Xeon).", "r²SCAN force constants in VASP, 5 runs (72 atoms): 530 to 3,899 s each on 16 vCPUs (AMD EPYC, Intel Xeon).", "the change in the force constants, and the supercell's stability, 8 runs: 1 to 3 s each on 4 vCPUs (AMD EPYC, Intel Xeon).", "r²SCAN force constants in VASP, 5 runs (192 atoms): 1,675 to 4,843 s each on 32 vCPUs (AMD EPYC, Intel Xeon).", "the T-matrix, and the Boltzmann equation in phono3py, 3 runs: 190 to 245 s each on 16 vCPUs (AMD EPYC, Intel Xeon).", "the scattering's phase shifts, for any resonances, 3 runs: 61 to 79 s each on 16 vCPUs (AMD EPYC, Intel Xeon).", "HSE06 relaxation in VASP (72 atoms): 877 s on 16 vCPUs (AMD EPYC).", "HSE06 single point, with the orbitals' phases, in VASP (72 atoms): 754 s on 16 vCPUs (AMD EPYC).", "HSE06 force constants in VASP, 3 runs (72 atoms): 1,714 to 5,295 s each on 16 vCPUs (AMD EPYC, Intel Xeon).", "PBEsol relaxation in VASP (72 atoms): 188 s on 16 vCPUs (Intel Xeon).", "PBEsol force constants in VASP, 2 runs (72 atoms): 449 to 1,461 s each on 16 vCPUs (AMD EPYC)."]}